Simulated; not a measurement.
{"formula": "VW5Al2", "space_group": "P-4m2", "property": "plasma frequency and Fermi velocity", "method": {"name": "r²SCAN", "program": "The DFT code and BoltzTraP2 26.3.1", "known_error": "In our tests on 28 metals, its plasma frequencies missed the measured ones by 13% in the median and were mostly too high, most of all in the magnets Fe and FeSn, at 1.7 and 2.6 times the measured."}, "notes": ["BoltzTraP2 interpolated the bands from 168 irreducible k-points. The sums over the Fermi surface are at 300 K, without spin–orbit coupling. The plasma frequency is Drude's, unscreened. All electrons are taken to have one mean free path λ, which isn't calculated. Correlations that make electrons heavier are left out."], "values": {"plasma_frequency_eV": 3.45, "rms_fermi_velocity_1e5_m_per_s": 4.65, "resistivity_times_mean_free_path_1e-16_ohm_m2": 19.8, "lowest_plasma_frequency_eV": 3.45, "highest_plasma_frequency_eV": 3.46, "resistivity_times_mean_free_path_along_best_axis_1e-16_ohm_m2": 19.6, "resistivity_times_mean_free_path_along_worst_axis_1e-16_ohm_m2": 19.9}, "structure": {"cell": {"a": 4.97, "c": 4.877}, "sites": [["V", "1a", 0, 0, 0], ["W", "1d", 0, 0, 0.5], ["W", "4k", 0.2495, 0.5, 0.2526], ["Al", "2g", 0, 0.5, 0.7568]], "relaxed_in": "r²SCAN", "starting_structure": "a calculated one from the Open Quantum Materials Database"}, "ground_state": {"method": "r²SCAN", "program": "dft", "energy_above_hull_meV_per_atom": 0, "magnetic_order": "none"}, "notes_on_the_results": {"notes": ["The plasma frequency is 3.45 eV in the ab plane and 3.46 along c, with a root mean square of 3.45. On their own k-mesh, these sums have 0.32 states per eV and atom at the Fermi level.", "The resistivity times λ is 19.9 × 10⁻¹⁶ Ω m² in the ab plane and 19.6 along c, with a harmonic mean of 19.8."]}, "run_times": {"this_property": ["r²SCAN single point with band energies, 2 runs (8 atoms, 360 k-points): 18 s (bands at 70 k-points) and 22 s (bands at 168 k-points) on 4 vCPUs (AMD EPYC).", "r²SCAN single point with band energies (8 atoms, 360 k-points, bands at 320 k-points): 12 s on 16 vCPUs (AMD EPYC).", "BoltzTraP2, band interpolation and Boltzmann transport, 2 runs (8 atoms, 7 bands): 3 s (70 irreducible k-points) and 3 s (168 irreducible k-points) on 4 vCPUs (Intel Xeon).", "Together these used 6.3 vCPU-minutes."]}}